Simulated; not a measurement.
{"formula": "Pb3(B3O7)(NO3)", "space_group": "Pnma", "property": "the gap in a hybrid whose exact exchange follows the crystal's screening at every distance", "method": {"name": "a range-separated dielectric-dependent hybrid, starting from the crystal as relaxed in r²SCAN", "program": "dft", "run_in": "DD-RSH-CAM with spin–orbit coupling", "in_general": "DD-RSH-CAM (Chen et al., 2018, Phys. Rev. Materials 2, 073803) has full exact exchange at short range, and at long range a share 1/ε∞, by r²SCAN. Elements beyond Ni bring spin–orbit coupling, except beside some lanthanides. Zero-point motion is omitted. On 37 semiconductors without O or Cu, at measured cells, its mean error was 0.16 eV, and plain HSE06's 0.22. Many oxides' gaps are 0.5 to 1 eV too wide. The DFT code gives the permittivity, the screening and the levels. Our own scripts fit the range, and find the band edges, taking levels between the k-mesh's points from a like hybrid of shorter range."}, "notes": ["The DFT code calculated the crystal as relaxed in r²SCAN, with no atom moved, and made its orbitals self-consistent in the dielectric-dependent hybrid DD-RSH-CAM. Here its share of exact exchange falls from 100% at short range to 28.5% at long range, and the rest is PBE's. The share is half way down when two electrons are 0.37 Å apart."], "values": {"band_gap_by_DD-RSH-CAM_in_eV": 5.7, "excess_of_the_least_direct_gap_over_the_band_gap_by_DD-RSH-CAM_in_eV": 0.02, "electronic_permittivity_by_r²SCAN": 3.51, "inverse_range_of_the_screening_in_Å⁻¹": 1.3}, "structure": {"cell": {"a": 10.392, "b": 7.987, "c": 11.162}, "sites": [["Pb", "4c", 0.2248, 0.25, 0.0387], ["Pb", "8d", 0.0802, 0.5206, 0.768], ["B", "4c", 0.1581, 0.25, 0.3046], ["B", "8d", 0.1243, 0.0982, 0.4969], ["N", "4c", 0.3863, 0.25, 0.5866], ["O", "4c", 0.0512, 0.25, 0.218], ["O", "4c", 0.1055, 0.25, 0.5559], ["O", "4c", 0.2801, 0.25, 0.2377], ["O", "4c", 0.3712, 0.25, 0.6977], ["O", "8d", 0.1038, 0.6137, 0.0308], ["O", "8d", 0.1216, 0.5448, 0.5628], ["O", "8d", 0.1519, 0.0958, 0.3772]], "relaxed_in": "r²SCAN", "starting_structure": "a measured one from the Crystallography Open Database"}, "notes_on_the_results": {"notes": ["The share at long range is the inverse of the electronic permittivity, which by perturbation theory in r²SCAN is 3.51, the mean of the principal values 3.21, 3.63 and 3.70.", "The inverse range, μ = 1.30 Å⁻¹, is fitted to the screening, as calculated at 2106 wavevectors in the random-phase approximation on r²SCAN's bands.", "Band gap in DD-RSH-CAM, with spin–orbit coupling: 5.70 eV, indirect, from the zone-boundary point k = (0, 0.5, 0) to Γ. The least direct gap is 5.72 eV, at Γ. Without the coupling the band gap is 5.93 eV, and direct. Here k is in the reciprocal axes of the conventional cell."]}, "run_times": {"this_calculation": ["r²SCAN DFPT permittivity and Born charges with their ground state (68 atoms, 12 k-points, further k-points of its own for the field's response): 81 s on 16 vCPUs (Intel Xeon).", "RPA@r²SCAN dielectric matrix at one q-point with its ground state (68 atoms, 1 k-point, 3,865 empty bands, 100 eV screening cutoff): 3.6 min on 16 vCPUs (AMD EPYC).", "DD-RSH-CAM single point (68 atoms, 8 k-points): 4.5 min on 32 vCPUs (Intel Xeon).", "DD-RSH-CAM's screened stand-in single point with band energies (68 atoms, 8 k-points, bands at 4 k-points): 5.2 min on 32 vCPUs (AMD EPYC).", "r²SCAN+SOC single point with band energies (68 atoms, 8 k-points, with a search for the band edges over many further k-points): 1.7 min on 16 vCPUs (Intel Xeon).", "DD-RSH-CAM+SOC single point (68 atoms, 8 k-points): 11 h on 16 vCPUs (Intel Xeon).", "Together these used 178 vCPU-hours."]}}